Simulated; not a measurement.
{"formula": "Cr0.25Fe0.75B4", "space_group": "Pnnm", "property": "random alloy", "of": {"alloy": "Cr1-xFexB4", "x": 0.75}, "method": {"name": "r²SCAN on a special quasirandom cell of 80 atoms, at 0 K and without the entropy of mixing", "program": "The DFT code, and icet 4.0 for the arrangement", "known_error": "We have no test on such alloys, and in our tests on eight alloys of two metals, the mixing energy missed the measured or fitted one by 17 meV per atom on average, and by 48 in Cu–Au."}, "notes": ["Those differ slightly, which adds to the error of any difference between the runs, and can by itself fail a check.", "In our tests two codes' mixing energies differed by up to 1.3 meV per atom, which here would be 0.03 eV in the interaction parameter.", "In our tests on metals, r²SCAN made strong magnets' moments 14% too large on average, and gave moments to many that have no magnetic order, which can also shift a mixing energy.", "The cell holds only 4 Cr atoms, so it is a rough stand-in for a random alloy.", "The distances are means over each shared site's 12 nearest atoms.", "The formation energy is relative to antiferromagnetic bcc Cr, ferromagnetic bcc Fe and α-rhombohedral B.", "Our list of phases has no other structure of this formula, so none was compared.", "r²SCAN puts the magnetic metals Cr, Fe and Co too low in energy beside many of their compounds, so one that has been made can seem unstable, most of all where that element is among its competing phases. In our tests, the formation energies of CoSb, Co₂P, Zr₂Co, HfCo₂, FeGe, FeSi and Cr₃Si lay about 0.1 to 0.2 eV per atom above measured ones, but those of Pt's alloys with Cr or Fe (CrPt₃, FePt, FePt₃ and Fe₃Pt) lay about as far below."], "structure": {"cell": {"a": 4.561, "b": 5.287, "c": 2.98}, "sites": [[{"Cr": 0.25, "Fe": 0.75}, "2a", 0, 0, 0], ["B", "4g", 0.1647, 0.3701, 0], ["B", "4g", 0.2414, 0.6854, 0]], "relaxed_in": "r²SCAN", "starting_structure": "one between the relaxed CrB4 and FeB4, both begun in the structure of CrB4, which is a calculated one from the Materials Project"}, "values": {"mixing_energy_meV_per_atom": -2.2, "interaction_parameter_eV_per_shared_site": -0.059, "formation_energy_eV_per_atom": -0.139, "net_spin_moment_μB_per_atom": 0.03, "mean_sizes_of_spin_moments_in_atomic_spheres_μB": {"Cr": 0.39, "Fe": 0.1}, "density_g_per_cm3": 4.53, "volume_Å3_per_atom": 7.19, "volume_above_vegards_law_percent": 0.4, "mean_nearest_neighbour_distances_Å": {"Cr–B": 2.15, "Fe–B": 2.14}}, "ground_state": {"method": "r²SCAN", "program": "dft", "energy_above_hull_meV_per_atom": 8}, "notes_on_the_results": {"notes": ["Among measured and predicted phases the hull is of B, FeB (Cmcm) and CrB4 (Pnnm), and lies 10 meV per atom below the end members in this structure, from which the mixing energy is taken.", "The mixing energy takes the end members on the cell's own k-points, and would be −2.1 meV per atom with them on their usual meshes. In our tests on small cells of metals, the k-points left errors of up to 4 meV per atom in the mixing energy.", "The cell's spins were started in the ferromagnetic order that was found for FeB4. No other start was tried, so a lower state may exist, and a real alloy's spins may be disordered. The mixing energy is taken from each end member's own lowest state, which for CrB4 has no moments.", "The structure is the supercell's average, in CrB4's symmetry, and the atoms lie up to 0.12 Å from its sites. A learned potential took the relaxation's first steps, and DFT finished it."]}, "run_times": {"this_property": ["r²SCAN single point, 35 runs (10 atoms): from 6 s (504 k-points, light settings) to 23 s (384 k-points, spin-polarised, light settings) on 4 vCPUs, summing to 6.4 min.", "r²SCAN single point, 42 runs (spin-polarised): from 5 s (10 atoms, 450 k-points, light settings) to 23 s (40 atoms, 120 k-points, light settings) on 16 vCPUs, summing to 6.6 min.", "r²SCAN relaxation, 21 runs: from 4 s (10 atoms, 540 k-points, 6 steps) to 77 s (20 atoms, 256 k-points, spin-polarised, 11 steps) on 16 vCPUs (AMD EPYC), summing to 7.8 min.", "r²SCAN single point with band energies, 3 runs (10 atoms): from 6 s (588 k-points, bands at 470 k-points) to 17 s (1,232 k-points, bands at 490 k-points, spin-polarised) on 16 vCPUs (AMD EPYC), summing to 34 s.", "r²SCAN single point with band energies, 2 runs (10 atoms, 588 k-points): 6 s (bands at 25 k-points) and 9 s (bands at 40 k-points) on 4 vCPUs (AMD EPYC).", "The learned potential PET-OMat, first guess at the structure, which DFT may not use (10 atoms): 5 s on 4 vCPUs (AMD EPYC).", "r²SCAN single point, 2 runs (spin-polarised): 61 s (10 atoms, 400 k-points, light settings) and 37 min (80 atoms, 150 k-points) on 16 vCPUs (AMD EPYC).", "The learned potential PET-OMat, relaxations of the shaken end members, with the choice of their supercell (80 atoms): 18 s on 4 vCPUs (AMD EPYC).", "icet and the learned potential PET-OMat, search for a special quasirandom structure, and its relaxation to start DFT from (80 atoms): 25 s on 4 vCPUs (AMD EPYC).", "r²SCAN relaxation, unconverged (80 atoms, 64 k-points, spin-polarised, 6 steps): 12 min on 16 vCPUs (AMD EPYC).", "r²SCAN relaxation (80 atoms, 64 k-points, spin-polarised, 7 steps): 65 min on 16 vCPUs (Intel Xeon).", "Together these used 35 vCPU-hours.", "Its runs, timed or not, include those on its pure end members."]}}